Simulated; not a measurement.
{"formula": "RbB3O5", "space_group": "P2_12_12_1", "property": "second-order optical susceptibility", "method": {"name": "r²SCAN perturbation theory to third order, for the electrons at low frequency with the ions held", "program": "The DFT code, with our own scripts for the figures over directions", "known_error": "In our tests on 17 crystals with gaps over 1.5 eV in r²SCAN, a main entry was typically 15% from the one measured with infrared light and at worst 3 times it, in NaNO₂, and small entries were far rougher."}, "notes": ["The response has local fields but no excitons, and keeps r²SCAN's own gap, which is about 6.1 eV on its k-mesh, though a mesh can miss the band edges.", "d is half of χ⁽²⁾, in Voigt's notation with x, y and z along a, b and c. Symmetry, and Kleinman's at low frequency, gives the entries that aren't listed, and all change sign in the inverted crystal.", "A powder's d is Kurtz and Perry's root mean square over orientations, which ignores phase matching. The largest d is a size, without its sign.", "Miller's ratio is the powder's d over the cube of the mean linear susceptibility.", "The remaining notes are on the crystal's structure and ground state.", "The gap in r²SCAN is typically 20 to 30% too narrow, by our tests."], "values": {"powder_d_pm_per_V": 0.07, "largest_d_with_pump_and_harmonic_polarised_alike_pm_per_V": 0.09, "light_polarised_for_that_d": "at θ = 55° from z and φ = 45° from x", "d_pm_per_V": {"d14": 0.08}, "refractive_indices_for_light_polarised": {"along a": 1.471, "along b": 1.558, "along c": 1.556}, "miller_ratio_pm_per_V": 0.029}, "structure": {"cell": {"a": 6.226, "b": 8.461, "c": 8.735}, "sites": [["Rb", "4a", 0.134, 0.1566, 0.3964], ["B", "4a", 0.128, 0.21, 0.7974], ["B", "4a", 0.1315, 0.4996, 0.7563], ["B", "4a", 0.2149, 0.3805, 0.0087], ["O", "4a", 0.0909, 0.061, 0.7435], ["O", "4a", 0.1292, 0.3357, 0.6997], ["O", "4a", 0.1736, 0.2298, 0.9515], ["O", "4a", 0.2175, 0.5072, 0.9131], ["O", "4a", 0.2359, 0.3946, 0.1628]], "relaxed_in": "r²SCAN", "starting_structure": "a measured one from the Crystallography Open Database"}, "ground_state": {"method": "r²SCAN", "program": "dft", "energy_above_hull_meV_per_atom": 1, "magnetic_order": "none"}, "run_times": {"this_property": ["r²SCAN DFPT Raman tensors and χ⁽²⁾ with their ground state (36 atoms, 12 k-points, 36-point k-mesh for the density and further k-points of its own for the field's response): 53 s on 16 vCPUs (Intel Xeon)."]}}